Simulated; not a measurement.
{"formula": "Hg2CdTe3", "space_group": "Cc", "property": "surface energy and work function", "of": {"face": "(0 1 0)", "terminations": ["HgCdTe2, with HgCdTe2 at 2.30 Å beneath it as cut", "Hg2Te2, with HgCdTe2 at 2.31 Å beneath it as cut"]}, "method": {"name": "r²SCAN+rVV10 on a slab", "program": "dft", "known_error": "In our r²SCAN tests, work functions were 0.2 eV too low on average and up to 0.7 (37 faces of 16 crystals), and five elements' mean surface energies within 21% of measurement; compounds' are untested."}, "notes": ["The surface stress is rough: in our test on one face of a metal, it went from 0.8 to 1.9 N/m with the mesh and the thickness.", "The cut breaks 5.0 Hg–Te (2.82 to 2.83 Å) and 1.7 Cd–Te (2.82 Å) bonds per nm², for the two new faces together.", "The slab's two sides differ, so its energy and stress are their means, and any pair of numbers is in the order of the terminations.", "The slab is bare and stoichiometric. A learned potential (PET-OMat) chose its cut and starting positions, from which r²SCAN+rVV10 relaxed it, with its middle held. A reconstruction may have been missed, and no other thickness was tried.", "The values leave out spin–orbit coupling."], "caution": "Some of these results are doubtful; see the notes after them.", "structure": {"cell": {"a": 7.987, "b": 13.836, "c": 7.992, "beta": 109.48}, "sites": [["Hg", "4a", 0, 0.0832, 0], ["Hg", "4a", 0.0005, 0.25, 0.5005], ["Cd", "4a", -0.0003, 0.4166, 0.9997], ["Te", "4a", 0.3745, 0.4165, 0.1249], ["Te", "4a", 0.3755, 0.0829, 0.1256], ["Te", "4a", 0.3757, 0.2498, 0.6253]], "relaxed_in": "r²SCAN+rVV10", "starting_structure": "a calculated one from the Alexandria database", "slab": {"atoms": 24, "thickness_A": 13.8, "surface_cell": {"a": 7.99, "b": 7.99, "gamma": 70.5}}}, "values": {"mean_surface_energy_J_per_m2": 0.29, "work_function_eV": null, "mean_tensile_surface_stress_averaged_over_directions_N_per_m": 0.3, "outer_atoms_move_out_from_slab_middle_A": [{"Te": 0.23, "Cd": -0.62, "Hg": -0.6}, {"Te": 0.22, "Hg": -0.61}]}, "ground_state": {"method": "r²SCAN+rVV10", "program": "dft", "energy_above_hull_meV_per_atom": 4, "magnetic_order": "none"}, "notes_on_the_results": {"notes": ["The crystal has next to no gap, but the slab has one of 0.83 eV, and its Fermi level is taken at the middle of that. So its levels are unreliable, and aren't given as values.", "The atoms of so soft a crystal can stay where the learned potential left them, with forces under the limit, so the outer atoms' moves are unsure.", "Another cut of this face, which the learned potential puts about as low or lower, wasn't calculated to the end or failed a check.", "The remaining notes are on the crystal's structure and ground state.", "In r²SCAN+rVV10, a gap as narrow as this crystal's is often half the real one, or less."]}, "run_times": {"this_property": ["The learned potential PET-OMat, first guess at the structure, which DFT may not use (12 atoms): 9 s on 4 vCPUs (AMD EPYC).", "The learned potential PET-OMat, screening and relaxations of candidate slabs, 3 runs (at most 112 atoms): from 62 s (1 face) to 5.8 min (15 faces) on 16 vCPUs (AMD EPYC), summing to 8.1 min.", "r²SCAN+rVV10 relaxation in a fixed cell, 5 runs (24 atoms, 25 k-points, cell with vacuum): from 53 s (4 steps) to 3.1 min (7 steps) on 16 vCPUs, summing to 12 min.", "r²SCAN+rVV10 single point, 6 runs: from 54 s (12 atoms, 441 k-points) to 2.2 min (24 atoms, 49 k-points, cell with vacuum) on 16 vCPUs (AMD EPYC), summing to 11 min.", "r²SCAN+rVV10 single point (24 atoms, 49 k-points, cell with vacuum): 5.6 min on 4 vCPUs (Intel Xeon 6975P-C).", "r²SCAN+rVV10 single point (12 atoms, 490 k-points): 6 s on one H100 GPU.", "r²SCAN+rVV10 single point with band energies (24 atoms, 49 k-points, bands at 20 k-points, cell with vacuum): 7 s on one H100 GPU.", "r²SCAN+rVV10 single point with band energies, 2 runs (24 atoms, 49 k-points, bands at 20 k-points, cell with vacuum): 2.6 to 3.0 min each on 16 vCPUs (AMD EPYC).", "Together these used 10 vCPU-hours and 12 s of an H100.", "These runs were for 5 cuts of its faces together."]}}